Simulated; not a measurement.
{"series": "Sharp joins with OsAl(110)", "what_changes": "the other conductor, and with it the match of the lattices", "about": "These values are gathered from the members' own records, and the series may have further members that aren't given here. A pair of members is compared in the methods that have both. The methods disagree on it if two put it in opposite orders, each by more than any stated margin, and it's otherwise too close to tell if one is within that margin. Signs are counted likewise. A percentage is null where the mean size is within the margin. Agreement between methods doesn't show that they're right.", "quantities": [{"quantity": "the specific resistance at 300 K, in fΩ m²", "methods_and_checks": ["Landauer transmission at zero bias between perfect leads, by plane-wave DFT, with every method on one structure. The value is 1/G − (1/G₁ + 1/G₂)/2, where G₁ and G₂ are the ballistic conductances of the two leads alone. This method missed its lab check. On sharp joins of 27 pairs of elemental metals, the main method differed from the resistances measured in cold, mostly sputtered multilayers by a factor of 1.8 on average, with 16 too high, and several off by over threefold. A magnet counted by a quarter of the sum of its two spins' resistances. Without the 4 pairs that mix most in those samples the mean factor was 1.6. Where two pairs' measurements differ by over 75%, it ordered them rightly 83% of the time. Through a layer of h-BN it was many orders of magnitude under the one measurement, whose transferred sheet may not have been in clean contact. We found no usable measurement for a conducting liner, a residue or a compound's join."], "members": [{"member": "Cu(111)", "note": "12:5 cells of Cu:OsAl, with their closest rows 5° apart and strains of up to 1.7%. Other forms, in r²SCAN: 1.1 (0.01 J/m² higher).", "r²SCAN": 1.07, "PBEsol": 1.05, "LAK": 1.12, "PBEsol+SOC": 1.09}, {"member": "Mo(110)", "note": "4:2 cells of Mo:OsAl, with their closest rows 0° apart and strains of up to 2.6%.", "r²SCAN": 2.83, "PBEsol": 2.65, "LAK": 3.1, "PBEsol+SOC": 2.71}, {"member": "Ru(0001)", "note": "10:5 cells of Ru:OsAl, with their closest rows 0° apart and strains of up to 2.4%.", "r²SCAN": 1.05, "PBEsol": 1.01, "LAK": 1.08, "PBEsol+SOC": 1.06}], "agreement": {"margin": 0.02, "all methods": {"on_each_member's_sign": {"agree": 3, "disagree": 0}, "on_each_pair's_order": {"agree": 2, "disagree": 0, "too_close_to_tell": 1}}, "PBEsol against r²SCAN": {"on_each_member's_sign": {"agree": 3, "disagree": 0}, "on_each_pair's_order": {"agree": 2, "disagree": 0, "too_close_to_tell": 1}, "mean_difference": -0.08, "mean_absolute_difference_as_percent_of_the_mean_size": 4.8, "mean_absolute_difference_in_changes_between_members_as_percent_of_their_mean_size": 9.0}, "LAK against r²SCAN": {"on_each_member's_sign": {"agree": 3, "disagree": 0}, "on_each_pair's_order": {"agree": 2, "disagree": 0, "too_close_to_tell": 1}, "mean_difference": 0.117, "mean_absolute_difference_as_percent_of_the_mean_size": 7.1, "mean_absolute_difference_in_changes_between_members_as_percent_of_their_mean_size": 13.5}, "PBEsol+SOC against r²SCAN": {"on_each_member's_sign": {"agree": 3, "disagree": 0}, "on_each_pair's_order": {"agree": 2, "disagree": 0, "too_close_to_tell": 1}, "mean_difference": -0.03, "mean_absolute_difference_as_percent_of_the_mean_size": 3.0, "mean_absolute_difference_in_changes_between_members_as_percent_of_their_mean_size": 7.9}}}, {"quantity": "the work of adhesion (the least, where several interfaces were parted), in J/m²", "methods_and_checks": ["Plane-wave DFT, at 0 K, with the other methods as single points. Works of adhesion missed our lab check, on 12 similar pairs, nearly all with Cu. Clean cells at 0 K differed from the measurements, most of which were made hot, by 99% of their size on average (10 too high)."], "members": [{"member": "Cu(111)", "note": "12:5 cells of Cu:OsAl, with their closest rows 5° apart and strains of up to 1.7%.", "r²SCAN": 3.47, "PBEsol": 3.64, "RPBE": 2.73}, {"member": "Mo(110)", "note": "4:2 cells of Mo:OsAl, with their closest rows 0° apart and strains of up to 2.6%.", "r²SCAN": 5.86, "PBEsol": 5.95, "RPBE": 5.03}, {"member": "Ru(0001)", "note": "10:5 cells of Ru:OsAl, with their closest rows 0° apart and strains of up to 2.4%.", "r²SCAN": 4.92, "PBEsol": 5.16, "RPBE": 4.16}], "agreement": {"margin": 0.05, "all methods": {"on_each_member's_sign": {"agree": 3, "disagree": 0}, "on_each_pair's_order": {"agree": 3, "disagree": 0}}, "PBEsol against r²SCAN": {"on_each_member's_sign": {"agree": 3, "disagree": 0}, "on_each_pair's_order": {"agree": 3, "disagree": 0}, "mean_difference": 0.167, "mean_absolute_difference_as_percent_of_the_mean_size": 3.5, "mean_absolute_difference_in_changes_between_members_as_percent_of_their_mean_size": 6.3}, "RPBE against r²SCAN": {"on_each_member's_sign": {"agree": 3, "disagree": 0}, "on_each_pair's_order": {"agree": 3, "disagree": 0}, "mean_difference": -0.777, "mean_absolute_difference_as_percent_of_the_mean_size": 16.4, "mean_absolute_difference_in_changes_between_members_as_percent_of_their_mean_size": 3.8}}}]}